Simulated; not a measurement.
{"formula": "C16H14O2S", "space_group": "P-1", "property": "relaxed structure and formation energy", "method": {"name": "r²SCAN+rVV10", "program": "dft", "known_error": "On molecular and organic crystals with hydrogen in our tests, none with a Hubbard U, it put 14 formation energies 0.1 eV per atom below their measured enthalpies, and made volumes 5% too small, on average. Its competing phases and elements may have used any of our builds. Put on one zero, their energies agreed within 0.13 meV per atom in nine of ten, but about one magnetic run in fifty ended in another state."}, "notes": ["The hull is built from a list of measured and predicted phases of these elements, in the same method. Most of those were relaxed by a learned potential and then loosely by DFT, which in a few left the potential's cell as it was.", "The formation energy leaves out zero-point energy, which matters with so much hydrogen.", "The cohesive energy is relative to free atoms, and not to free molecules.", "An organic compound can lie far above the hull and still keep, since its bonds change only over high barriers.", "The groups are judged by their atoms' distances, and leave out bonds to metals.", "A label such as C1 counts that element's sites, in the structure's order.", "The formation energy is relative to graphite, H₂ molecules, O₂ molecules and orthorhombic S₈.", "Our list of phases has no other structure of this formula, so none was compared.", "In a crystal of molecules, the gap in r²SCAN+rVV10 was typically 35 to 45% narrower than by G₀W₀ in our tests."], "structure": {"cell": {"a": 5.306, "b": 8.613, "c": 14.173, "alpha": 80.81, "beta": 91.52, "gamma": 84.62}, "sites": [["C", "2i", 0.0375, 0.3298, 0.4457], ["C", "2i", 0.033, 0.9424, 0.3185], ["C", "2i", 0.0725, 0.8776, 0.1333], ["C", "2i", 0.0416, 0.5768, 0.6426], ["C", "2i", 0.0935, 0.4064, 0.2761], ["C", "2i", 0.1298, 0.0215, 0.8451], ["C", "2i", 0.1501, 0.9861, 0.7523], ["C", "2i", 0.2331, 0.8411, 0.2963], ["C", "2i", 0.249, 0.2191, 0.4557], ["C", "2i", 0.2551, 0.8088, 0.2036], ["C", "2i", 0.2511, 0.2772, 0.044], ["C", "2i", 0.3032, 0.2939, 0.2839], ["C", "2i", 0.2696, 0.4579, 0.6503], ["C", "2i", 0.3753, 0.204, 0.3733], ["C", "2i", 0.3583, 0.8807, 0.7283], ["C", "2i", 0.4814, 0.2381, 0.2192], ["H", "2i", 0.0186, 0.9693, 0.3903], ["H", "2i", 0.0356, 0.48, 0.2082], ["H", "2i", 0.0865, 0.8492, 0.0616], ["H", "2i", 0.0703, 0.6548, 0.4918], ["H", "2i", 0.0803, 0.311, 0.08], ["H", "2i", 0.2767, 0.1491, 0.048], ["H", "2i", 0.2477, 0.3374, -0.0297], ["H", "2i", 0.2123, 0.3376, 0.6597], ["H", "2i", 0.309, 0.1464, 0.5235], ["H", "2i", 0.276, 0.9728, 0.8994], ["H", "2i", 0.3732, 0.7871, 0.3518], ["H", "2i", 0.3911, 0.4661, 0.7123], ["H", "2i", 0.4084, 0.7278, 0.1859], ["H", "2i", 0.3809, 0.4751, 0.5865], ["O", "2i", 0.4202, 0.9021, 0.634], ["O", "2i", 0.5336, 0.4916, 0.8926], ["S", "2i", 0.4766, 0.6638, 0.8976]], "relaxed_in": "r²SCAN+rVV10", "before_relaxation": {"source": "a measured one from the Crystallography Open Database", "space_group": "P-1", "cell": {"a": 5.379, "b": 8.749, "c": 15.12, "alpha": 78.14, "beta": 85.23, "gamma": 83.25}, "sites": [["C", "2i", 0.0098, 0.3099, 0.4472], ["C", "2i", 0.0121, 0.9406, 0.2972], ["C", "2i", 0.0421, 0.8606, 0.129], ["C", "2i", 0.0596, 0.5887, 0.6336], ["C", "2i", 0.0806, 0.3998, 0.2864], ["C", "2i", 0.1588, 0.0378, 0.8468], ["C", "2i", 0.1733, 0.9955, 0.7626], ["C", "2i", 0.2103, 0.8391, 0.2722], ["C", "2i", 0.2132, 0.1974, 0.4503], ["C", "2i", 0.2245, 0.7986, 0.189], ["C", "2i", 0.2301, 0.2981, 0.066], ["C", "2i", 0.2854, 0.2856, 0.2874], ["C", "2i", 0.2849, 0.4679, 0.6341], ["C", "2i", 0.3448, 0.1882, 0.3693], ["C", "2i", 0.3834, 0.8897, 0.7345], ["C", "2i", 0.4675, 0.2336, 0.2207], ["H", "2i", 0.0028, 0.9661, 0.3542], ["H", "2i", 0.0387, 0.4674, 0.2326], ["H", "2i", 0.0535, 0.8344, 0.0721], ["H", "2i", 0.0848, 0.6812, 0.4994], ["H", "2i", 0.0921, 0.3447, 0.0993], ["H", "2i", 0.2182, 0.1874, 0.0738], ["H", "2i", 0.2251, 0.3455, 0.003], ["H", "2i", 0.2382, 0.3769, 0.6158], ["H", "2i", 0.2588, 0.1315, 0.5042], ["H", "2i", 0.2835, 0.9981, 0.8869], ["H", "2i", 0.3349, 0.7982, 0.3122], ["H", "2i", 0.344, 0.4384, 0.694], ["H", "2i", 0.3571, 0.7293, 0.1729], ["H", "2i", 0.4155, 0.5116, 0.5928], ["O", "2i", 0.4525, 0.92, 0.6434], ["O", "2i", 0.4919, 0.502, 0.8912], ["S", "2i", 0.4815, 0.6711, 0.8929]]}}, "values": {"formation_energy_eV_per_atom": -0.092, "energy_above_hull_meV_per_atom": 200, "cohesive_energy_eV_per_atom": 5.09, "band_gap_eV": 2.92, "gap_is_direct": false, "least_direct_gap_eV": 2.96, "density_g_per_cm3": 1.41, "volume_Å3_per_atom": 9.64, "magnetic_order": "none", "covalent_groups_of_non_metals_per_formula_unit": {"C16H14O2S": 1}, "dimensions_of_bonding": 0, "is_polar": false, "nearest_neighbours_Å": {"C–H": 1.08, "C–C": 1.37, "C–O": 1.37, "O–S": 1.5}, "neighbours": {"C1, C2, C3, C5, C6, C8, C9 and C10": "1 H at 1.08 to 1.09 Å and 2 C at 1.38 to 1.41 Å (C–C–C 116 to 122°)", "C4, C7 and C12": "3 C at 1.39 to 1.50 Å", "C11": "3 H at 1.09 Å and 1 S at 1.80 Å", "C13": "3 H (2 at 1.09 and 1 at 1.10 Å) and 1 C at 1.50 Å", "C14 and C15": "1 O at 1.37 Å and 2 C at 1.37 to 1.45 Å", "C16": "2 C at 1.37 and 1.44 Å (107° apart) and 1 S at 1.76 Å", "H1, H2, H3, H4, H5, H6, H7, H8, H9, H10, H11, H12, H13 and H14": "1 C at 1.08 to 1.10 Å", "O1": "2 C at 1.37 Å (107° apart)", "O2": "1 S at 1.50 Å", "S": "1 O at 1.50 Å and 2 C at 1.76 and 1.80 Å"}, "lowest_mixture_of_other_formulas": [{"formula": "C", "share_of_atoms": 0.409}, {"formula": "CH4", "space_group": "I-43m", "share_of_atoms": 0.379, "formation_energy_eV_per_atom": -0.258, "structure_is_from": "the Materials Project"}, {"formula": "H2O", "space_group": "R-3", "share_of_atoms": 0.182, "formation_energy_eV_per_atom": -1.067, "structure_is_from": "the Materials Project"}, {"formula": "S", "share_of_atoms": 0.03}], "energy_above_that_mixture_meV_per_atom": 200}, "measured": ["Measured at 298 K: a = 5.379 Å, b = 8.749 Å, c = 15.120 Å, α = 78.14°, β = 85.23° and γ = 83.25° (Choi et al., Acta Crystallographica E, 2007; COD 2213743). The relaxed volume is 7.9% smaller. In the measured cell, the relaxed fractional coordinates put the farthest atom 0.69 Å from its measured place."], "notes_on_the_results": {"notes": ["DFT reaches this structure both by itself and after a learned potential has taken the relaxation's first steps. No distortion of lower symmetry was looked for, except any that an order of spins or orbitals brings, so the crystal may be unstable against one.", "Its volume ends 8% smaller and its cell's c ends 6% shorter than in the measured structure from which it began. The calculation leaves out thermal and zero-point expansion.", "The strongest bonds, judged by their lengths, form separate C₁₆H₁₄O₂S groups, and the shortest contact between those is H–H at 2.20 Å. Between atoms other than H it is O–S at 3.06 Å.", "No moments survive from a start with parallel spins.", "The band gap is indirect, from the zone-boundary point k = (0.5, 0, 0) to the zone-boundary point k = (0, 0.5, 0.5). The least direct gap lies at the zone-boundary point k = (0.5, 0, 0). Here k is in the reciprocal axes of the conventional cell."]}, "run_times": {"relaxation_and_ground_state": ["The learned potential PET-MAD, first guess at the structure, which DFT may not use (66 atoms): 56 s on 4 vCPUs (AMD EPYC).", "r²SCAN+rVV10 single point, 2 runs (66 atoms, 18 k-points, spin-polarised): 23 to 32 s each on 16 vCPUs (Intel Xeon).", "r²SCAN+rVV10 relaxation, 5 runs (66 atoms): from 12 s (12 k-points, 2 steps) to 75 s (12 k-points, 19 steps) on 16 vCPUs (Intel Xeon), summing to 3.4 min.", "r²SCAN+rVV10 single point with band energies, 2 runs (66 atoms, 20 k-points): 13 s (bands at 15 k-points) and 48 s (bands at 53 k-points) on 16 vCPUs (Intel Xeon).", "Together these used 89 vCPU-minutes."]}}